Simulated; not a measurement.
{"formula": "C9H10O4", "space_group": "P2_1", "property": "relaxed structure and formation energy", "method": {"name": "r²SCAN+rVV10", "program": "dft", "known_error": "On molecular and organic crystals with hydrogen in our tests, none with a Hubbard U, it put 14 formation energies 0.1 eV per atom below their measured enthalpies, and made volumes 5% too small, on average. Its competing phases and elements may have used any of our builds. Put on one zero, their energies agreed within 0.13 meV per atom in nine of ten, but about one magnetic run in fifty ended in another state."}, "notes": ["The hull is built from a list of measured and predicted phases of these elements, in the same method. Most of those were relaxed by a learned potential and then loosely by DFT, which in a few left the potential's cell as it was.", "The formation energy leaves out zero-point energy, which matters with so much hydrogen.", "The cohesive energy is relative to free atoms, and not to free molecules.", "An organic compound can lie far above the hull and still keep, since its bonds change only over high barriers.", "The groups are judged by their atoms' distances, and leave out bonds to metals.", "A label such as C1 counts that element's sites, in the structure's order.", "The formation energy is relative to graphite, H₂ molecules and O₂ molecules.", "Our list of phases has no other structure of this formula, so none was compared.", "In a crystal of molecules, the gap in r²SCAN+rVV10 was typically 35 to 45% narrower than by G₀W₀ in our tests."], "structure": {"cell": {"a": 6.094, "b": 11.279, "c": 6.634, "beta": 114.58}, "sites": [["C", "2a", 0.0132, 0, 0.4033], ["C", "2a", 0.0379, 0.067, 0.7565], ["C", "2a", 0.079, 0.5019, 0.4363], ["C", "2a", 0.2241, 0.0608, 0.4386], ["C", "2a", 0.2477, 0.1297, 0.7913], ["C", "2a", 0.3428, 0.1245, 0.6335], ["C", "2a", 0.328, 0.8094, 0.0496], ["C", "2a", 0.3307, 0.7597, 0.6901], ["C", "2a", 0.402, 0.7158, 0.9253], ["H", "2a", 0.0312, 0.5697, 0.1172], ["H", "2a", 0.0469, 0.8561, 0.097], ["H", "2a", 0.1358, 0.7711, 0.6065], ["H", "2a", 0.2412, 0.4524, 0.4623], ["H", "2a", 0.2584, 0.4089, 0.8104], ["H", "2a", 0.2947, 0.0578, 0.3134], ["H", "2a", 0.308, 0.6332, 0.9263], ["H", "2a", 0.3854, 0.6941, 0.6002], ["H", "2a", 0.4191, 0.8441, 0.6915], ["H", "2a", 0.5076, 0.1706, 0.6579], ["O", "2a", 0.0966, 0.4379, 0.7909], ["O", "2a", 0.1034, 0.7951, 0.0197], ["O", "2a", 0.3455, 0.1961, 0.9817], ["O", "2a", 0.4598, 0.8894, 0.1584]], "relaxed_in": "r²SCAN+rVV10", "before_relaxation": {"source": "a measured one from the Crystallography Open Database", "space_group": "P2_1", "cell": {"a": 6.205, "b": 11.853, "c": 6.716, "beta": 114.78}, "sites": [["C", "2a", 0.0225, 0, 0.4072], ["C", "2a", 0.0441, 0.0711, 0.7487], ["C", "2a", 0.0682, 0.5056, 0.4358], ["C", "2a", 0.2253, 0.0576, 0.4402], ["C", "2a", 0.2453, 0.1311, 0.7789], ["C", "2a", 0.3398, 0.1224, 0.6261], ["C", "2a", 0.3405, 0.8075, 0.0622], ["C", "2a", 0.3469, 0.758, 0.708], ["C", "2a", 0.4122, 0.7189, 0.9397], ["H", "2a", 0.0168, 0.5748, 0.1463], ["H", "2a", 0.052, 0.8486, 0.072], ["H", "2a", 0.1786, 0.7703, 0.6357], ["H", "2a", 0.2041, 0.4653, 0.4551], ["H", "2a", 0.2082, 0.3992, 0.806], ["H", "2a", 0.2872, 0.0532, 0.336], ["H", "2a", 0.3299, 0.648, 0.9374], ["H", "2a", 0.3919, 0.7015, 0.6302], ["H", "2a", 0.4285, 0.8272, 0.7104], ["H", "2a", 0.4797, 0.1599, 0.6483], ["O", "2a", 0.0823, 0.436, 0.7826], ["O", "2a", 0.1197, 0.7975, 0.0297], ["O", "2a", 0.3378, 0.2002, 0.9648], ["O", "2a", 0.4695, 0.8838, 0.1693]]}}, "values": {"formation_energy_eV_per_atom": -0.389, "energy_above_hull_meV_per_atom": 196, "cohesive_energy_eV_per_atom": 4.92, "band_gap_eV": 3.86, "gap_is_direct": false, "least_direct_gap_eV": 3.88, "density_g_per_cm3": 1.46, "volume_Å3_per_atom": 9.01, "magnetic_order": "none", "covalent_groups_of_non_metals_per_formula_unit": {"C9H10O4": 1}, "dimensions_of_bonding": 0, "is_polar": true, "nearest_neighbours_Å": {"H–O": 0.99, "C–H": 1.08, "C–O": 1.22}, "neighbours": {"C1 and C5": "1 O at 1.37 Å and 2 C at 1.39 Å", "C2, C3, C4 and C6": "1 H at 1.08 Å and 2 C at 1.39 Å (C–C–C 120°)", "C7": "2 O at 1.22 and 1.31 Å (125° apart) and 1 C at 1.52 Å", "C8": "3 H at 1.09 Å and 1 C at 1.52 Å", "C9": "1 H at 1.10 Å, 1 O at 1.42 Å and 2 C at 1.52 Å", "H1, H3, H4, H6, H7, H8, H9 and H10": "1 C at 1.08 to 1.10 Å", "H2 and H5": "1 O at 0.99 to 1.00 Å, facing 1 O at 1.65 to 1.66 Å (O–H···O 168°)", "O1 and O2": "1 H at 0.99 to 1.00 Å and 1 C at 1.31 to 1.37 Å", "O3": "2 C at 1.37 and 1.42 Å (118° apart)", "O4": "1 C at 1.22 Å"}, "lowest_mixture_of_other_formulas": [{"formula": "H2O", "space_group": "R-3", "share_of_atoms": 0.522, "formation_energy_eV_per_atom": -1.067, "structure_is_from": "the Materials Project"}, {"formula": "C", "share_of_atoms": 0.37}, {"formula": "CH4", "space_group": "I-43m", "share_of_atoms": 0.109, "formation_energy_eV_per_atom": -0.258, "structure_is_from": "the Materials Project"}], "energy_above_that_mixture_meV_per_atom": 196}, "measured": ["Measured at 298 K: a = 6.205 Å, b = 11.853 Å, c = 6.716 Å and β = 114.78° (Gu et al., Acta Crystallographica E, 2010; COD 2228604). The relaxed volume is 7.5% smaller. In the measured cell, the relaxed fractional coordinates put every atom but H within 0.13 Å of its measured place, and every H within 0.33 Å. A measured place of H is often rough, above all where it was found with X-rays, which hardly see H and put it too near the atom that it is bonded to.", "Measured: volume 9.75 Å³/atom (298 K, diffraction)."], "notes_on_the_results": {"notes": ["DFT reaches this structure both by itself and after a learned potential has taken the relaxation's first steps. No distortion of lower symmetry was looked for, except any that an order of spins or orbitals brings, so the crystal may be unstable against one.", "Its volume ends 8% smaller than in the measured structure from which it began. The calculation leaves out thermal and zero-point expansion.", "The strongest bonds, judged by their lengths, form separate C₉H₁₀O₄ groups, and the shortest contact between those is H–O at 1.65 Å. Between atoms other than H it is O–O at 2.63 Å.", "No moments survive from a start with parallel spins.", "The band gap is indirect, from the zone-boundary point k = (0, 0, 0.5) to the zone-boundary point k = (0.5, 0, 0). The least direct gap lies at a point near k = (0.49, 0, −0.08). Here k is in the reciprocal axes of the conventional cell."]}, "run_times": {"relaxation_and_ground_state": ["The learned potential PET-MAD, first guess at the structure, which DFT may not use (46 atoms): 37 s on 4 vCPUs (AMD EPYC).", "r²SCAN+rVV10 single point, 2 runs (46 atoms, 20 k-points, spin-polarised): 19 to 20 s each on 16 vCPUs (Intel Xeon).", "r²SCAN+rVV10 relaxation, 5 runs (46 atoms): from 11 s (24 k-points, 2 steps) to 49 s (18 k-points, 13 steps) on 16 vCPUs (Intel Xeon), summing to 2.3 min.", "r²SCAN+rVV10 single point with band energies, 3 runs (46 atoms, 24 k-points): from 11 s (bands at 10 k-points) to 40 s (bands at 84 k-points) on 16 vCPUs (Intel Xeon), summing to 69 s.", "Together these used 68 vCPU-minutes."]}}